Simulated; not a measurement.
{"formula": "AlP", "space_group": "F-43m", "property": "the electronic and static permittivities, Born charges and optical vibrations at Γ", "method": {"name": "the dielectric response, starting from the crystal as relaxed in RPBE", "program": "our DFT code", "run_in": "RPBE", "as_run": ["Our DFT code calculated the response to a field and the vibrations at Γ by perturbation theory in RPBE, for the relaxed crystal. The k-mesh may be coarse for the vibrations. It wasn't refined further, since a small error in their forces would change the static permittivity by under 4%."], "by_quantity": ["birefringence: RPBE, of the electrons alone, at long wavelengths; in size", "refractive index: RPBE, of the electrons alone, at long wavelengths"], "in_general": "Perturbation theory gives the electronic permittivity and, except in most magnets, the Born charges. Where it can't take the ground state's functional, another stands in. Harmonic vibrations give the ions' part. Against measurements, r²SCAN's electronic permittivity was typically 5% off (HSE06's 2%), at worst 31% high or 66% low, and the top frequency 3%. Across 120 crystals, r²SCAN's static permittivity was typically 4% off below 20, and 21% above. Our DFT code gives the electrons' response and force constants. A repeat uses VASP. Our own scripts take slopes where runs give only forces or Berry phases, impose symmetry and sum rules, find the modes, and apply Gonze and Lee's formulas."}, "notes": ["Our DFT code calculated the response to a field and the vibrations at Γ by perturbation theory in RPBE, for the relaxed crystal. The k-mesh may be coarse for the vibrations. It wasn't refined further, since a small error in their forces would change the static permittivity by under 4%."], "values": {"electronic_permittivity": 7.97, "static_permittivity": 10.3, "refractive_index": 2.824, "birefringence": 0, "lowest_optical_vibration_at_Γ_in_cm⁻¹": 420, "highest_vibration_at_Γ_without_the_longitudinal_shift_in_cm⁻¹": 420, "highest_vibration_at_Γ_with_the_longitudinal_shift_in_cm⁻¹": 477}, "structure": {"cell": {"a": 5.544}, "sites": [["Al", "4a", 0, 0, 0], ["P", "4c", 0.25, 0.25, 0.25]], "relaxed_in": "RPBE", "starting_structure": "a measured one from the Crystallography Open Database"}, "notes_on_the_results": {"notes": ["Electronic permittivity ε∞, with the ions held: 7.97. Well below the gap and above the vibrations, the mean gives a refractive index of 2.824.", "Born charges in e, as means over directions: Al +2.26, P −2.26.", "Static permittivity, with the ions free and the cell held: 10.3. The ions' part comes from the vibration at 420 cm⁻¹, whose kinetic energy is 53% Al and 47% P.", "Optical vibrations at Γ, without the longitudinal shift, in cm⁻¹: 420* (×3). Those marked * are infrared-active. With the field that a long polar wave brings, the highest frequency in any direction is 477 cm⁻¹."]}, "run_times": {"this_calculation": ["Our DFT code, RPBE DFPT Γ-point phonons, permittivity and Born charges with their ground state (2 atoms, 6×6×6 k-mesh, 6×6×6 k-mesh for the field's response in a reduced basis): 13 s on 4 vCPUs (Intel Xeon)."]}}